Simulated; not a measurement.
{"formula": "Fe4O(PO4)2", "space_group": "P2_1/c", "property": "electric field gradients and quadrupole couplings", "method": {"name": "r²SCAN+U (U = 2.5 eV on Fe)", "program": "dft", "known_error": "In our tests on 74 crystals, none a known magnet or with a U, 83 quadrupole couplings lay typically 10% from the measured ones, but small ones can be far off, and in four salts with nearly degenerate d orbitals Fe's Mössbauer splittings were mostly 1.6 to 3 times too large."}, "notes": ["The gradients are for atoms at rest. Vzz is the tensor's principal value of largest size. A coupling is the size of eQVzz/h, for the isotope's tabulated quadrupole moment Q (Stone, IAEA, INDC(NDS)-0833, 2021). A site's number counts its element's sites in the structure's order.", "The gradients are those of the magnetic state, whose order, uneven filling of the orbitals or slight distortion can give a site a gradient or an asymmetry that the structure's symmetry forbids. Where it makes a site's atoms differ, the largest is given. An NQR line leaves out the hyperfine field of that order, which would split it.", "The remaining notes are on the crystal's structure and ground state.", "In our tests on oxides, the gap in r²SCAN with a U missed measured ones by 0.5 eV on average, and was about as often too wide as too narrow.", "r²SCAN+U can choose the wrong magnetic order, or give one to a crystal that really has none."], "caution": "The crystal's structure or ground state is in some doubt; see the notes after the results.", "values": {"sites": {"Fe1": {"Vzz_1e21_V_per_m2": 13.4, "asymmetry": 0.34}, "Fe2": {"Vzz_1e21_V_per_m2": 14.9, "asymmetry": 0.42}, "Fe3": {"Vzz_1e21_V_per_m2": 19.0, "asymmetry": 0.23}, "Fe4": {"Vzz_1e21_V_per_m2": 14.2, "asymmetry": 0.57}, "P1": {"Vzz_1e21_V_per_m2": 2.1, "asymmetry": 0.59}, "P2": {"Vzz_1e21_V_per_m2": 1.84, "asymmetry": 0.49}, "O1": {"Vzz_1e21_V_per_m2": 9.06, "asymmetry": 0.42, "Vzz_axis": "towards a neighbouring P", "isotope": "17O", "quadrupole_coupling_size_MHz": 5.61, "highest_NQR_line_MHz": 1.63}, "O2": {"Vzz_1e21_V_per_m2": 8.91, "asymmetry": 0.73, "Vzz_axis": "towards a neighbouring P", "isotope": "17O", "quadrupole_coupling_size_MHz": 5.52, "highest_NQR_line_MHz": 1.53}, "O3": {"Vzz_1e21_V_per_m2": 8.85, "asymmetry": 0.56, "Vzz_axis": "towards a neighbouring P", "isotope": "17O", "quadrupole_coupling_size_MHz": 5.48, "highest_NQR_line_MHz": 1.56}, "O4": {"Vzz_1e21_V_per_m2": -1.02, "asymmetry": 0.78, "Vzz_axis": "at 65° to its shortest bond (to Fe)", "isotope": "17O", "quadrupole_coupling_size_MHz": 0.631, "highest_NQR_line_MHz": 0.173}, "O5": {"Vzz_1e21_V_per_m2": 7.42, "asymmetry": 0.54, "Vzz_axis": "towards a neighbouring P", "isotope": "17O", "quadrupole_coupling_size_MHz": 4.59, "highest_NQR_line_MHz": 1.31}, "O6": {"Vzz_1e21_V_per_m2": 7.89, "asymmetry": 0.57, "Vzz_axis": "towards a neighbouring P", "isotope": "17O", "quadrupole_coupling_size_MHz": 4.88, "highest_NQR_line_MHz": 1.39}, "O7": {"Vzz_1e21_V_per_m2": 9.0, "asymmetry": 0.24, "Vzz_axis": "towards a neighbouring P", "isotope": "17O", "quadrupole_coupling_size_MHz": 5.57, "highest_NQR_line_MHz": 1.65}, "O8": {"Vzz_1e21_V_per_m2": 8.05, "asymmetry": 0.7, "Vzz_axis": "towards a neighbouring P", "isotope": "17O", "quadrupole_coupling_size_MHz": 4.99, "highest_NQR_line_MHz": 1.39}, "O9": {"Vzz_1e21_V_per_m2": 8.91, "asymmetry": 0.45, "Vzz_axis": "towards a neighbouring P", "isotope": "17O", "quadrupole_coupling_size_MHz": 5.51, "highest_NQR_line_MHz": 1.59}}}, "structure": {"cell": {"a": 6.608, "b": 11.323, "c": 9.326, "beta": 104.19}, "sites": [["Fe", "4e", 0.0271, 0.1329, 0.3189], ["Fe", "4e", 0.2698, 0.119, 0.7505], ["Fe", "4e", 0.3218, 0.6037, 0.4665], ["Fe", "4e", 0.4511, 0.5935, 0.1195], ["P", "4e", 0.2033, 0.1721, 0.075], ["P", "4e", 0.2601, 0.6285, 0.8149], ["O", "4e", 0.0059, 0.1071, 0.0845], ["O", "4e", 0.0397, 0.6689, 0.742], ["O", "4e", 0.1684, 0.2013, 0.5146], ["O", "4e", 0.2564, 0.5581, 0.2383], ["O", "4e", 0.2702, 0.5064, 0.8959], ["O", "4e", 0.3236, 0.1949, 0.2398], ["O", "4e", 0.3355, 0.0969, 0.9928], ["O", "4e", 0.3655, 0.712, 0.9433], ["O", "4e", 0.3899, 0.6179, 0.6986]], "relaxed_in": "r²SCAN+U (U = 2.5 eV on Fe)", "starting_structure": "a measured one from the Crystallography Open Database"}, "ground_state": {"method": "r²SCAN+U", "program": "dft", "energy_above_hull_meV_per_atom": 5, "magnetic_order": "ferrimagnetic"}, "notes_on_the_results": {"notes": ["By Löwdin's projections, O1's p orbital along the axis of Vzz holds 1.58 electrons, and the two across it 1.80 each on average; O2's p orbital along the axis of Vzz holds 1.58 electrons, and the two across it 1.80 each on average; O7's p orbital along the axis of Vzz holds 1.58 electrons, and the two across it 1.80 each on average. These counts move charge from anions to cations, so they compare only between sites with like neighbours, and to about 0.03 electron. In our tests such counts followed large changes of a gradient, but not always those of about 10%.", "The remaining notes are on the crystal's structure and ground state.", "The lowest calculated mixture of competing phases rests on the fitted energy of Fe, with which that metal's compounds are usually off by 0.1 eV for each of its atoms, and seldom by over 0.3. Alloys and other metal-rich compounds of Fe are left out in r²SCAN+U, and one of them might lower the mixture.", "The electrons with a U may settle in several states, and this is the lowest that a search found in this cell."]}, "run_times": {"this_property": ["r²SCAN+U single point with electric field gradients (60 atoms, 60 k-points, spin-polarised): 3.5 min on 16 vCPUs (AMD EPYC).", "r²SCAN+U single point (60 atoms, 60 k-points, spin-polarised): 5.0 min on 16 vCPUs (AMD EPYC).", "Together these used 2.3 vCPU-hours."]}}